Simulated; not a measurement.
{"formula": "Ba2LaRuO6", "space_group": "R-3", "property": "infrared spectrum", "method": {"name": "r²SCAN, from the harmonic vibrations at Γ and the Born charges, with those charges from Berry phases, and with the electronic permittivity in HSE06", "program": "dft", "known_error": "In our tests of r²SCAN on 200 measured infrared and Raman lines of 41 crystals, half of the frequencies were within 1.6% and nine in ten within 7%, soft ones worst, but no intensity was compared with a measurement; none of those tests was on a magnet."}, "notes": ["In our tests HSE06's electronic permittivity was 5% below the measured one in MnO, and 7 to 25% below PBEsol+U's in four oxides.", "By symmetry, the optical modes are 4Ag + 4Eg, seen in Raman spectra alone; and 5Au + 5Eu, seen in infrared spectra alone.", "Only a few kinds of bond are examined in naming a mode's motion, so it may also stretch others.", "The magnetic order has less symmetry than the atoms, and the modes are averaged over its domains, so any splitting that it causes is left out.", "The lines are at their harmonic, transverse frequencies. Stability away from Γ wasn't calculated. Intensities are areas, averaged over directions and for a mole of the formula as it's written. A relative one has the largest as 100, and is null where symmetry forbids the line. Brackets give the direction of the field that is absorbed. Only the main shares of the kinetic energy are given.", "The remaining notes are on the crystal's structure and ground state.", "A measured crystal that otherwise matches it is reported with a distortion to a lower symmetry, which the calculated one lacks.", "r²SCAN can choose the wrong magnetic order, or give one to a crystal that really has none."], "caution": "The crystal's structure or ground state is in some doubt; see the notes after the results.", "values": {"infrared_active_lines": 10, "strongest_line_cm-1": 491, "its_intensity_km_per_mol": 5114, "total_intensity_km_per_mol": 13700, "highest_polar_longitudinal_frequency_cm-1": 694, "lines": [{"frequency_cm-1": 44, "symmetry": "Eg", "relative_intensity": null, "raman_active": true, "kinetic_energy": "O 91%", "motion": "turns RuO₆ groups"}, {"frequency_cm-1": 88, "symmetry": "Ag", "relative_intensity": null, "raman_active": true, "kinetic_energy": "Ba 99%"}, {"frequency_cm-1": 93, "symmetry": "Au (∥ c)", "relative_intensity": 7, "raman_active": false, "kinetic_energy": "Ba 53%, O 23%"}, {"frequency_cm-1": 106, "symmetry": "Eg", "relative_intensity": null, "raman_active": true, "kinetic_energy": "Ba 91%"}, {"frequency_cm-1": 110, "symmetry": "Eu (⊥ c)", "relative_intensity": 9, "raman_active": false, "kinetic_energy": "Ba 54%, O 16%"}, {"frequency_cm-1": 148, "symmetry": "Ag", "relative_intensity": null, "raman_active": true, "kinetic_energy": "O 100%", "motion": "turns RuO₆ groups"}, {"frequency_cm-1": 173, "symmetry": "Au (∥ c)", "relative_intensity": 15, "raman_active": false, "kinetic_energy": "La 63%, O 30%"}, {"frequency_cm-1": 180, "symmetry": "Eu (⊥ c)", "relative_intensity": 38, "raman_active": false, "kinetic_energy": "La 59%, O 32%"}, {"frequency_cm-1": 232, "symmetry": "Eu (⊥ c)", "relative_intensity": 0, "raman_active": false, "kinetic_energy": "O 98%", "motion": "bends RuO₆ groups"}, {"frequency_cm-1": 269, "symmetry": "Au (∥ c)", "relative_intensity": 0, "raman_active": false, "kinetic_energy": "O 99%", "motion": "bends RuO₆ groups"}, {"frequency_cm-1": 336, "symmetry": "Au (∥ c)", "relative_intensity": 12, "raman_active": false, "kinetic_energy": "Ru 56%, O 41%", "motion": "bends RuO₆ groups"}, {"frequency_cm-1": 341, "symmetry": "Ag", "relative_intensity": null, "raman_active": true, "kinetic_energy": "O 99%", "motion": "bends RuO₆ groups"}, {"frequency_cm-1": 344, "symmetry": "Eu (⊥ c)", "relative_intensity": 32, "raman_active": false, "kinetic_energy": "Ru 52%, O 45%", "motion": "bends RuO₆ groups"}, {"frequency_cm-1": 354, "symmetry": "Eg", "relative_intensity": null, "raman_active": true, "kinetic_energy": "O 100%", "motion": "bends RuO₆ groups"}, {"frequency_cm-1": 482, "symmetry": "Au (∥ c)", "relative_intensity": 53, "raman_active": false, "kinetic_energy": "O 92%", "motion": "stretches Ru–O antisymmetrically"}, {"frequency_cm-1": 491, "symmetry": "Eu (⊥ c)", "relative_intensity": 100, "raman_active": false, "kinetic_energy": "O 93%", "motion": "stretches Ru–O antisymmetrically"}, {"frequency_cm-1": 518, "symmetry": "Eg", "relative_intensity": null, "raman_active": true, "kinetic_energy": "O 100%", "motion": "stretches Ru–O antisymmetrically"}, {"frequency_cm-1": 738, "symmetry": "Ag", "relative_intensity": null, "raman_active": true, "kinetic_energy": "O 100%", "motion": "stretches Ru–O symmetrically"}]}, "structure": {"cell": {"a": 6.085, "c": 14.678}, "sites": [["Ba", "6c", 0, 0, 0.2519], ["La", "3a", 0, 0, 0], ["Ru", "3b", 0, 0, 0.5], ["O", "18f", 0.0334, 0.4721, 0.2434]], "relaxed_in": "r²SCAN", "starting_structure": "a calculated one from the Materials Project"}, "ground_state": {"method": "r²SCAN", "program": "dft", "energy_above_hull_meV_per_atom": 0, "magnetic_order": "antiferromagnetic"}, "notes_on_the_results": {"notes": ["The Born charges, as means over directions and each element's atoms, are 2.71 for Ba, 5.49 for La, 6.22 for Ru and −2.85 for O. A line's dipole needn't follow from the mean Born charges, since their principal values run from −5.07 to −1.70 for O.", "The remaining notes are on the crystal's structure and ground state.", "Without a U, the gap in r²SCAN of a compound with moments on an open d shell can be several times too narrow.", "The ground state leaves out spin–orbit coupling, which is strong on Ru, and can change or remove the moments, and with them the order and any gap."]}, "run_times": {"this_property": ["r²SCAN finite-difference Γ-point phonons with their ground state (20 atoms, 72 k-points, spin-polarised): 20 min on 16 vCPUs (Intel Xeon).", "r²SCAN single point with Berry-phase polarisation, 31 runs (20 atoms, 180 k-points, spin-polarised): 30 s to 2.5 min each on 16 vCPUs, summing to 46 min.", "HSE06 single point (20 atoms, 24 k-points, spin-polarised): 63 s on 16 vCPUs (Intel Xeon).", "HSE06 DFPT permittivity and Born charges with their ground state (20 atoms, 24 k-points, further k-points of its own for the field's response, spin-polarised): 12 min on 32 vCPUs (Intel Xeon).", "Together these used 24 vCPU-hours."]}}